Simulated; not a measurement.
{"formula": "Ce2SCl4", "space_group": "C2/c", "property": "effective masses", "method": {"name": "r²SCAN+U without spin–orbit coupling or phonons, as the bare bands' conductivity masses, averaged over each edge's carriers at 300 K", "program": "The DFT code and BoltzTraP2 26.3.1"}, "notes": ["A carrier's mass is the harmonic mean over directions.", "The distance to the next band is the least at one k-point, among the states within 0.1 eV of the edge.", "A density-of-states mass is that of one band with both spins which would hold as many carriers.", "The moments are held in their order, which a real crystal may have lost at 300 K. Another order, even of nearly the same energy, can halve or double a heavy mass.", "Values are capped at 50 mₑ. A heavier mass is only rough, and the interpolation's noise can make it far too light.", "These masses can depend strongly on the U, and with the same U two codes differed by a quarter in one of our tests. Real carriers in such a crystal may hop as small polarons, which are left out.", "Coordinates of k are in the reciprocal axes of the conventional cell.", "The remaining notes are on the crystal's structure and ground state.", "In our tests on UO₂, CeO₂ and CeF₃, the gap in r²SCAN+U was about 1 to 3 eV too narrow (against the measured gaps in Chen and Kaltsoyannis, J. Phys. Chem. C 126, 11426, 2022; Lukens et al., Chemical Science, 2023; and Itoh et al., Journal of Luminescence, 2009).", "r²SCAN+U can choose the wrong magnetic order, or give one to a crystal that really has none."], "caution": "Some of these results are doubtful; see the notes after them.", "structure": {"cell": {"a": 15.459, "b": 6.572, "c": 7.22, "beta": 97.95}, "sites": [["Ce", "8f", 0.1068, 0.2088, 0.077], ["S", "4e", 0, 0.9333, 0.25], ["Cl", "8f", 0.087, 0.3891, 0.4264], ["Cl", "8f", 0.2216, 0.0762, 0.8223]], "relaxed_in": "r²SCAN+U (U = 1 eV on Ce)", "starting_structure": "a calculated one, made by putting other elements into a structure from the Materials Project or the Crystallography Open Database and relaxing it with the learned potential PET-OMat"}, "values": {"electron_mass_mₑ": "over 50", "electron_masses_by_direction_mₑ": {"at 2° from the normal to the ab plane": "over 50", "at 2° from a": "over 50", "along b": "over 50"}, "electron_density_of_states_mass_mₑ": 20, "effective_density_of_conduction_states_at_300_K_per_cm3": 2.2e+21, "conduction_bottom_at": "zone-boundary point k = (0.5, 0.5, 0)", "distance_to_the_next_conduction_band_of_its_spin_eV": 0.0, "distance_to_the_conduction_bottom_of_the_other_spin_eV": 0.73, "hole_mass_mₑ": "over 50", "hole_masses_by_direction_mₑ": {"at 2° from the normal to the ab plane": 29, "at 2° from a": "over 50", "along b": "over 50"}, "hole_density_of_states_mass_mₑ": 17, "effective_density_of_valence_states_at_300_K_per_cm3": 1.8e+21, "valence_top_at": "Γ", "distance_to_the_next_valence_band_of_its_spin_eV": 0.0, "distance_to_the_valence_top_of_the_other_spin_eV": 1.0}, "ground_state": {"method": "r²SCAN+U", "program": "dft", "energy_above_hull_meV_per_atom": 5, "magnetic_order": "ferromagnetic", "kind_of_order_is_decided_in_this_method": false}, "notes_on_the_results": {"notes": ["Electrons, whose edge lies at the zone-boundary point k = (0.5, 0.5, 0): 61 mₑ at 2° from the normal to the ab plane, 85 at 2° from a and 97 along b, with a harmonic mean of 78. Their density-of-states mass, that of one band with both spins which would hold as many carriers as all their valleys do, is 19.8 mₑ. At the edge's own wavevector, the next band of its spin lies 0.05 eV higher. Among the states within 0.1 eV of the edge, that vertical distance falls to zero. The other spin's edge lies about 0.73 eV higher.", "Holes, whose edge lies at Γ: 29.4 mₑ at 2° from the normal to the ab plane, 120 at 2° from a and 130 along b, with a harmonic mean of 61. Their density-of-states mass, that of one band with both spins which would hold as many carriers as all their valleys do, is 17.1 mₑ. At the edge's own wavevector, the next band of its spin lies 0.03 eV lower. Among the states within 0.1 eV of the edge, that vertical distance falls to zero. The other spin's edge lies about 1.00 eV lower.", "HSE06 puts the conduction bottom at zone-boundary point k = (1, 0, 0), so the electrons' masses may differ from these.", "HSE06 puts the valence top at zone-boundary point k = (1, 0, 0), so the holes' masses may differ from these.", "The gap of these bands, 1.85 eV, is well under HSE06's, 4.12, so their edges may be other states than the real ones, or have other shapes.", "The conduction band may be cerium's 4f, which r²SCAN misplaces.", "The remaining notes are on the crystal's structure and ground state.", "The magnetic order is undecided, since the lowest states are too close to rank with confidence."], "on_the_method": {"known_error": "We have no test on magnets or on bands as narrow as its electrons' and holes', whose masses depend strongly on the functional and the U, and whose real carriers often hop as small polarons."}}, "run_times": {"this_property": ["r²SCAN+U single point with band energies, 5 runs (14 atoms, 120 k-points, spin-polarised): from 48 s (bands at 1 k-point) to 2.8 min (bands at 320 k-points) on 16 vCPUs, summing to 7.5 min.", "BoltzTraP2, band interpolation and Boltzmann transport (14 atoms, 16 bands, 59 irreducible k-points): 5 s on 4 vCPUs (AMD EPYC).", "Together these used 2.0 vCPU-hours."]}}